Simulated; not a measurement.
{"formula": "CaMn2O4", "space_group": "Pbcm", "property": "sound speeds, the Debye temperature, and rough estimates of the thermal conductivity", "method": {"name": "Christoffel's equation for sound, starting from the crystal as relaxed in r²SCAN", "program": "VASP 6.6.1", "run_in": "r²SCAN", "by_quantity": ["Debye temperature, longitudinal speed of sound, transverse speed of sound: r²SCAN, from the elastic constants"], "in_general": "The elastic constants, from strained cells in the ground state's own method, give the speeds and the Debye temperature. Cahill's model gives the conductivity of a glass, and Slack's formula a rough one for the crystal, with no scattering calculated and the anharmonicity guessed from Poisson's ratio. In our test on 51 measured crystals, with r²SCAN's elastic constants, Slack's was typically off by a factor of 2.6, either way. The ground state's own program gives the stresses. Our own scripts fit the elastic constants to them, and apply the published formulas."}, "values": {"longitudinal_sound_speed_of_a_polycrystal_in_km/s": 6.94, "shear_sound_speed_of_a_polycrystal_in_km/s": 4.06, "Debye_mean_of_the_sound_speeds_in_km/s": 4.47, "highest_sound_speed_in_any_direction_in_km/s": 8.22, "lowest_sound_speed_in_any_direction_in_km/s": 3.73, "acoustic_impedance_of_a_polycrystal_in_MRayl": 32.4, "Debye_temperature_from_the_elastic_constants_in_K": 601, "least_lattice_thermal_conductivity_at_300_K_by_Cahill's_model_in_W/(m_K)": 1.36, "lattice_thermal_conductivity_at_300_K_by_Slack's_formula_in_W/(m_K)": 8.1}, "structure": {"cell": {"a": 3.164, "b": 9.946, "c": 9.672}, "sites": [["Ca", "4d", 0.1795, 0.1475, 0.25], ["Mn", "8e", 0.3011, 0.613, 0.5682], ["O", "4c", 0.0883, 0.25, 0], ["O", "4d", 0.3102, 0.8164, 0.25], ["O", "8e", 0.3039, 0.5276, 0.1077]], "relaxed_in": "r²SCAN", "starting_structure": "a measured one from the Crystallography Open Database"}, "notes_on_the_results": {"notes": ["Sound, from the elastic constants by VASP's r²SCAN: in a polycrystal 6.94 km/s lengthwise and 4.06 in shear, from a bulk modulus of 122 GPa, a shear modulus of 77.0 GPa and a density of 4.67 g/cm³. Its acoustic impedance is 32.4 MRayl.", "The three waves' speeds in km/s are 6.28, 3.86 and 3.73 along a; 6.68, 4.52 and 3.86 along b; 8.22, 4.52 and 3.73 along c. Over all directions they range from 3.73 to 8.22.", "Debye temperature: 601 K, from a mean speed of 4.47 km/s, which is over the single crystal's directions and weights the slowest waves most.", "Cahill's model gives 1.36 W/(m K) at 300 K for the conductivity that its lattice would have as a glass, which is roughly the least that it could have.", "Slack's formula gives 8.1 W/(m K) at 300 K, for 28 atoms in the primitive cell and a Grüneisen parameter of 1.45, which is only guessed from Poisson's ratio, 0.24. No scattering of phonons was calculated."]}, "run_times": {"this_calculation": ["The learned potential PET-OMat, finite-difference Hessian to precondition DFT's relaxation, 7 runs (56 atoms): 12 to 15 s each on 4 vCPUs (AMD EPYC), summing to 93 s.", "VASP, r²SCAN relaxation in a fixed cell for the elastic constants, 7 runs (56 atoms, 45 k-points, spin-polarised): from 70 min (2 steps) to 3.9 h (3 steps) on 32 vCPUs, summing to 16 h.", "Together these used 497 vCPU-hours."]}}